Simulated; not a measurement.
{"formula": "NaZn2GaO4", "space_group": "I-42m", "property": "effective masses", "method": {"name": "r²SCAN without spin–orbit coupling or phonons, as the bare bands' conductivity masses, averaged over each edge's carriers at 300 K", "program": "The DFT code and BoltzTraP2 26.3.1", "known_error": "In our tests against HSE06 with spin–orbit coupling, r²SCAN's mean masses were 8% off for the electrons of 12 semiconductors and 13% off for the holes of nine, which were mostly too light."}, "notes": ["A carrier's mass is the harmonic mean over directions.", "The distance to the next band is the least at one k-point, among the states within 0.1 eV of the edge.", "The remaining notes are on the crystal's structure and ground state.", "The gap of an oxide of Zn, Cd, In or tetravalent Sn in r²SCAN is often half the real one."], "values": {"electron_mass_mₑ": 0.28, "electron_masses_by_direction_mₑ": {"in the ab plane": 0.29, "along c": 0.27}, "electron_density_of_states_mass_mₑ": 0.28, "effective_density_of_conduction_states_at_300_K_per_cm3": 3.6e+18, "conduction_bottom_at": "Γ", "distance_to_the_next_conduction_band_eV": 4.25, "hole_mass_mₑ": 1.5, "hole_masses_by_direction_mₑ": {"in the ab plane": 2.0, "along c": 0.98}, "hole_density_of_states_mass_mₑ": 1.5, "effective_density_of_valence_states_at_300_K_per_cm3": 4.7e+19, "valence_top_at": "Γ", "distance_to_the_next_valence_band_eV": 0.1}, "structure": {"cell": {"a": 4.83, "c": 8.384}, "sites": [["Na", "2a", 0, 0, 0], ["Zn", "4d", 0, 0.5, 0.25], ["Ga", "2b", 0, 0, 0.5], ["O", "8i", 0.2166, 0.2166, 0.3677]], "relaxed_in": "r²SCAN", "starting_structure": "a calculated one from the Alexandria database"}, "ground_state": {"method": "r²SCAN", "program": "dft", "energy_above_hull_meV_per_atom": 34, "magnetic_order": "none"}, "run_times": {"this_property": ["r²SCAN single point with band energies, 4 runs (8 atoms, 5×5×5 k-mesh): from 9 s (bands at 66 k-points) to 16 s (bands at 176 k-points) on 4 vCPUs (Intel Xeon), summing to 49 s.", "r²SCAN single point with band energies, 2 runs (8 atoms, 5×5×5 k-mesh, bands at 320 k-points): 4 to 8 s each on 16 vCPUs.", "BoltzTraP2, band interpolation and Boltzmann transport (8 atoms, 4 bands, 387 irreducible k-points): 18 s on 4 vCPUs (AMD EPYC).", "Together these used 7.7 vCPU-minutes."]}}